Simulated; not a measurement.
{"formula": "AgBi2Se3Cl", "space_group": "P2_1/m", "property": "phonon spectrum", "method": {"name": "harmonic phonons by finite displacements in r²SCAN+rVV10", "program": "The DFT code for the forces and phonopy 4.13 for the interpolation, with our own scripts for the force constants and sums", "known_error": "In our tests of r²SCAN on insulators without moments, the highest optical frequency at Γ, without any longitudinal shift, was typically 1.3% from the measured one (91 crystals) and the entropy at 298 K 1.2% (62), with nine in ten within about 6 and 4%, but one soft polar mode was 30% too low."}, "notes": ["The force constants are from frozen waves at 8 distinct wavevectors, on a superlattice that is at least 8 Å across.", "The LO–TO splitting is from Born charges and ε∞ found by perturbation theory with r²SCAN.", "The optical frequencies at Γ are without the shift of the longitudinal modes.", "On a superlattice under 10 Å across the displacements may be off by 5% or more, since it has few of the long waves on which they rest.", "The sums over the modes are given whether or not the crystal survives to each temperature, and leave out anharmonicity and thermal expansion.", "An instability between the calculated wavevectors could be missed, as could a weak one to a uniform strain.", "The Debye temperature is that of a Debye spectrum with the same mean frequency, and can lie far from the usual one, which rests on the sound waves.", "The dispersion's lines are in the reciprocal axes of the conventional cell, and run from Γ up to the wave that doubles the primitive cell. A point with * is interpolated, which is least sure for the lowest branches, and can make a real mode imaginary. At ζ = 0 the longitudinal modes have their shift for that direction. On a superlattice under 10 Å across, a low mode with * can be off by half or more, as one was in our test of HfVGe.", "Wavevectors q are in the reciprocal axes of the conventional cell.", "The vibrations are calculated without spin–orbit coupling, which can shift them with such heavy atoms.", "The remaining notes are on the crystal's structure and ground state.", "r²SCAN+rVV10 puts Cu's and Ag's filled d levels too high, so such a compound's gap is typically 0.6 to 1.1 eV too narrow, and can close.", "With spin–orbit coupling a gap in r²SCAN+rVV10 is usually too narrow, so it needn't be nearer the real one than the gap without."], "values": {"has_imaginary_modes": false, "highest_frequency_cm-1": 198, "optical_frequencies_at_gamma_cm-1": [24, 32, 36, 38, 43, 48, 49, 55, 60, 60, 64, 72, 73, 79, 84, 86, 94, 95, 96, 108, 119, 124, 124, 124, 127, 130, 136, 142, 145, 152, 152, 156, 157, 161, 165, 180, 189, 191, 196], "highest_longitudinal_frequency_at_gamma_cm-1": 197, "frequencies_at_zone_boundary_cm-1": {"q = (0, 0, 1/2)": [15, 20, 24, 26, 36, 38, 40, 47, 48, 51, 55, 55, 62, 64, 74, 74, 75, 79, 87, 93, 94, 109, 112, 117, 123, 124, 126, 127, 129, 134, 148, 152, 154, 155, 155, 161, 164, 184, 184, 186, 190, 195], "q = (1/2, 0, 1/2)": [22, 25, 29, 30, 37, 40, 43, 47, 48, 48, 53, 55, 63, 64, 72, 73, 74, 81, 82, 87, 87, 96, 100, 108, 108, 132, 132, 134, 137, 140, 147, 151, 151, 154, 158, 158, 172, 174, 181, 187, 188, 198], "q = (1/2, 0, 0)": [28, 29, 32, 33, 40, 41, 45, 45, 48, 52, 55, 56, 56, 58, 65, 71, 80, 83, 84, 90, 93, 108, 109, 110, 120, 122, 132, 134, 134, 138, 141, 146, 151, 158, 160, 164, 169, 178, 181, 187, 191, 194], "q = (1/2, 1/2, 0)": [39, 39, 44, 44, 49, 49, 52, 52, 55, 55, 66, 66, 72, 72, 79, 79, 87, 87, 98, 98, 105, 105, 110, 110, 115, 115, 122, 122, 139, 139, 142, 142, 151, 151, 157, 157, 165, 165, 174, 174, 187, 187], "q = (0, 1/2, 0)": [39, 39, 42, 42, 50, 50, 53, 53, 57, 57, 57, 57, 68, 68, 81, 81, 88, 88, 91, 91, 104, 104, 123, 123, 128, 128, 128, 128, 132, 132, 137, 137, 152, 152, 157, 157, 163, 163, 175, 175, 187, 187], "q = (0, 1/2, 1/2)": [39, 39, 47, 47, 51, 51, 53, 53, 57, 57, 59, 59, 68, 68, 84, 84, 87, 87, 92, 92, 103, 103, 113, 113, 126, 126, 130, 130, 138, 138, 143, 143, 149, 149, 156, 156, 164, 164, 172, 172, 188, 188], "q = (1/2, 1/2, 1/2)": [42, 42, 47, 47, 49, 49, 50, 50, 55, 55, 64, 64, 67, 67, 74, 74, 80, 80, 90, 90, 103, 103, 110, 110, 115, 115, 134, 134, 134, 134, 146, 146, 148, 148, 157, 157, 165, 165, 176, 176, 186, 186]}, "dispersion_cm-1": {"(ζ, 0, 0)": {"ζ = 0": [0, 0, 0, 24, 33, 36, 38, 47, 48, 49, 55, 60, 63, 64, 72, 73, 84, 84, 94, 94, 95, 108, 108, 119, 124, 124, 127, 130, 134, 136, 142, 145, 152, 156, 157, 160, 165, 179, 180, 189, 191, 197], "ζ = 1/4*": [16, 18, 28, 29, 37, 38, 41, 45, 47, 51, 52, 59, 62, 65, 66, 69, 81, 87, 90, 92, 95, 99, 111, 116, 120, 127, 130, 130, 133, 134, 142, 148, 151, 157, 159, 163, 167, 179, 181, 189, 190, 196], "ζ = 1/2": [28, 29, 32, 33, 40, 41, 45, 45, 48, 52, 55, 56, 56, 58, 65, 71, 80, 83, 84, 90, 93, 108, 109, 110, 120, 122, 132, 134, 134, 138, 141, 146, 151, 158, 160, 164, 169, 178, 181, 187, 191, 194]}, "(0, ζ, 0)": {"ζ = 0": [0, 0, 0, 31, 32, 36, 38, 43, 48, 49, 55, 60, 60, 64, 72, 79, 84, 86, 88, 95, 96, 108, 119, 124, 124, 124, 127, 130, 136, 142, 145, 149, 152, 156, 157, 161, 165, 168, 180, 189, 191, 196], "ζ = 1/4*": [28, 30, 37, 39, 45, 46, 48, 53, 59, 61, 61, 69, 70, 72, 74, 84, 86, 88, 91, 94, 102, 105, 117, 121, 124, 125, 129, 134, 137, 139, 141, 144, 146, 151, 152, 159, 161, 168, 173, 175, 188, 191], "ζ = 1/2": [39, 39, 42, 42, 50, 50, 53, 53, 57, 57, 57, 57, 68, 68, 81, 81, 88, 88, 91, 91, 104, 104, 123, 123, 128, 128, 128, 128, 132, 132, 137, 137, 152, 152, 157, 157, 163, 163, 175, 175, 187, 187]}, "(0, 0, ζ)": {"ζ = 0": [0, 0, 0, 24, 32, 36, 38, 48, 48, 49, 55, 60, 64, 64, 72, 73, 81, 84, 87, 94, 95, 108, 108, 119, 124, 124, 127, 130, 136, 137, 142, 145, 152, 156, 157, 160, 165, 180, 183, 190, 191, 196], "ζ = 1/4*": [11, 13, 23, 24, 30, 36, 40, 45, 47, 51, 55, 61, 63, 64, 71, 73, 79, 81, 87, 93, 94, 109, 110, 120, 123, 124, 127, 128, 130, 134, 146, 151, 152, 155, 155, 160, 165, 181, 184, 188, 191, 196], "ζ = 1/2": [15, 20, 24, 26, 36, 38, 40, 47, 48, 51, 55, 55, 62, 64, 74, 74, 75, 79, 87, 93, 94, 109, 112, 117, 123, 124, 126, 127, 129, 134, 148, 152, 154, 155, 155, 161, 164, 184, 184, 186, 190, 195]}}, "density_of_states": {"bin_width_cm-1": 10, "percent_of_modes": [0, 1, 2, 5, 9, 7, 7, 5, 7, 5, 4, 5, 7, 7, 7, 7, 5, 4, 5, 1]}, "mean_frequency_cm-1": 104, "mean_frequency_by_element_cm-1": {"Ag": 64, "Bi": 74, "Se": 131, "Cl": 126}, "debye_temperature_of_the_mean_frequency_K": 200, "widest_gap_cm-1": 0, "zero_point_energy_meV_per_atom": 19.4, "vibrational_free_energy_meV_per_atom": {"50 K": 18, "100 K": 10, "200 K": -20, "298 K": -62, "600 K": -235, "1000 K": -523}, "vibrational_entropy_J_per_K_mol_atoms": {"50 K": 8.8, "100 K": 20.6, "200 K": 36.0, "298 K": 45.6, "600 K": 62.8, "1000 K": 75.5}, "isochoric_heat_capacity_J_per_K_mol_atoms": {"50 K": 13.1, "100 K": 20.3, "200 K": 23.6, "298 K": 24.3, "600 K": 24.8, "1000 K": 24.9}, "isochoric_specific_heat_at_298_K_J_per_g_K": 0.213, "mean_on_site_force_constant_N_per_m": {"Ag": 30, "Bi": 90, "Se": 87, "Cl": 35}, "rms_displacement_along_one_axis_at_298_K_Å": {"Ag": 0.155, "Bi": 0.121, "Se": 0.109, "Cl": 0.136}, "rms_displacement_along_one_axis_at_0_K_Å": {"Ag": 0.053, "Bi": 0.038, "Se": 0.045, "Cl": 0.064}, "rms_displacement_by_axis_at_298_K_Å": {"Ag": {"a": 0.161, "b": 0.152, "c": 0.161}, "Bi": {"a": 0.128, "b": 0.111, "c": 0.122}, "Se": {"a": 0.114, "b": 0.104, "c": 0.108}, "Cl": {"a": 0.141, "b": 0.133, "c": 0.139}}}, "structure": {"cell": {"a": 8.025, "b": 4.105, "c": 11.145, "beta": 104.13}, "sites": [["Ag", "2e", 0.0488, 0.25, 0.4136], ["Bi", "2e", 0.1912, 0.25, 0.9329], ["Bi", "2e", 0.5334, 0.25, 0.3425], ["Se", "2e", 0.0458, 0.25, 0.151], ["Se", "2e", 0.2024, 0.25, 0.6649], ["Se", "2e", 0.69, 0.25, 0.5884], ["Cl", "2e", 0.5948, 0.25, 0.9021]], "relaxed_in": "r²SCAN+rVV10", "starting_structure": "a measured one from the Crystallography Open Database"}, "ground_state": {"method": "r²SCAN+rVV10", "program": "dft", "energy_above_hull_meV_per_atom": 0, "magnetic_order": "none"}, "notes_on_the_results": {"notes": ["The zone's boundary is listed only where a wave doubles the cell. The softest mode there has 57% of its kinetic energy on Bi, 26% on Ag and 17% on Se, and moves the atoms mostly along b.", "The spectrum has no gap wider than 6 cm⁻¹."]}, "run_times": {"this_property": ["r²SCAN+rVV10 single point, 120 runs: from 32 s (14 atoms, 192 k-points) to 4.5 min (28 atoms, 96 k-points) on 16 vCPUs, summing to 4.1 h.", "r²SCAN DFPT permittivity and Born charges with their ground state (14 atoms, 70 k-points, 270-point k-mesh for the density and further k-points of its own for the field's response): 3.1 min on 16 vCPUs (AMD EPYC).", "phonopy, phonon spectrum and thermal properties from given force constants (14 atoms): 4 s on 4 vCPUs (AMD EPYC).", "phonopy, phonon density of states from given force constants (14 atoms): 2 s on 4 vCPUs (AMD EPYC).", "phonopy, phonon dispersion from given force constants (14 atoms): 2 s on 4 vCPUs (AMD EPYC).", "Together these used 67 vCPU-hours."]}}